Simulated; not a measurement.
{"formula": "LiPd2Ge", "space_group": "Fm-3m", "property": "formation and cohesive energy", "units": {"formation energy": "eV per atom", "cohesive energy": "eV per atom"}, "notes": ["These energies are for 0 K, without zero-point motion, and without spin–orbit coupling unless their method names it.", "The starting structure is a calculated one from the Materials Project, with 4 atoms in the primitive cell.", "A method without structure_from relaxed the crystal itself. Its time sums all of its runs on this crystal, with any search of magnetic orders. A method with structure_from starts from that ground state, whose runs its time leaves out, and so does one with relaxed_again_from, which then relaxes the crystal by its own method. Runs on elements and free atoms, which many crystals share, are mostly left out too. Machines differ, so like runs' times can differ severalfold. K-points are counted before symmetry."], "calculated": {"the local density approximation": [{"method": "LDA", "program": "our DFT code", "notes": ["Its PAW files were made for PBE, and in tests two programs' LDA formation energies typically differed by 0.01 eV per atom, and by 0.02 in oxides."], "values": {"formation energy": -0.652}, "vCPU_hours": 0.032, "longest_run": "Our DFT code, LDA relaxation (4 atoms, 16×16×16 k-mesh, 5 steps): 7 s on 4 vCPUs (AMD EPYC)"}], "GGAs": [{"method": "AM05", "program": "VASP 6.6.1", "values": {"formation energy": -0.619}}, {"method": "BLYP", "program": "our DFT code", "values": {"formation energy": -0.549}, "vCPU_hours": 0.03, "longest_run": "Our DFT code, BLYP relaxation (4 atoms, 15×15×15 k-mesh, 4 steps): 6 s on 4 vCPUs (AMD EPYC)", "notes_on_the_results": {"notes": ["Its formation energy is from bcc Li (space group Im-3m), fcc Pd (space group Fm-3m, ferromagnetic in BLYP, unlike the real metal) and Ge (space group Fd-3m)."]}}, {"method": "PBE", "program": "our DFT code", "values": {"formation energy": -0.601}, "vCPU_hours": 0.037, "longest_run": "Our DFT code, PBE relaxation (4 atoms, 16×16×16 k-mesh, 5 steps): 11 s on 4 vCPUs (Intel Xeon)"}, {"method": "PBEsol", "program": "our DFT code", "values": {"formation energy": -0.629}, "vCPU_hours": 0.029, "longest_run": "Our DFT code, PBEsol relaxation (4 atoms, 16×16×16 k-mesh, 5 steps): 6 s on 4 vCPUs (AMD EPYC)"}, {"method": "revPBE", "program": "our DFT code", "values": {"formation energy": -0.58}, "vCPU_hours": 0.028, "longest_run": "Our DFT code, revPBE relaxation (4 atoms, 15×15×15 k-mesh, 5 steps): 6 s on 4 vCPUs (AMD EPYC)", "notes_on_the_results": {"notes": ["Its formation energy is from bcc Li (space group Im-3m), fcc Pd (space group Fm-3m, ferromagnetic in revPBE, unlike the real metal) and Ge (space group Fd-3m)."]}}, {"method": "RPBE", "program": "our DFT code", "values": {"formation energy": -0.576}, "vCPU_hours": 0.028, "longest_run": "Our DFT code, RPBE relaxation (4 atoms, 15×15×15 k-mesh, 5 steps): 6 s on 4 vCPUs (AMD EPYC)", "notes_on_the_results": {"notes": ["Its formation energy is from bcc Li (space group Im-3m), fcc Pd (space group Fm-3m, ferromagnetic in RPBE, unlike the real metal) and Ge (space group Fd-3m)."]}}], "GGAs with dispersion forces": [{"method": "BEEF-vdW", "program": "VASP 6.6.1", "values": {"formation energy": -0.57}, "notes_on_the_results": {"notes": ["Its formation energy is from bcc Li (space group Im-3m), fcc Pd (space group Fm-3m, ferromagnetic in BEEF-vdW, unlike the real metal) and Ge (space group Fd-3m)."]}}, {"method": "optB86b-vdW", "program": "VASP 6.6.1", "values": {"formation energy": -0.595}, "notes_on_the_results": {"notes": ["Its formation energy is from bcc Li (space group Im-3m), fcc Pd (space group Fm-3m, ferromagnetic in optB86b-vdW, unlike the real metal) and Ge (space group Fd-3m)."]}}, {"method": "optB88-vdW", "program": "VASP 6.6.1", "values": {"formation energy": -0.584}, "notes_on_the_results": {"notes": ["Its formation energy is from bcc Li (space group Im-3m), fcc Pd (space group Fm-3m, ferromagnetic in optB88-vdW, unlike the real metal) and Ge (space group Fd-3m)."]}}, {"method": "PBE+D3", "program": "our DFT code", "values": {"formation energy": -0.672}, "vCPU_hours": 0.031, "longest_run": "Our DFT code, PBE+D3 relaxation (4 atoms, 16×16×16 k-mesh, 5 steps): 7 s on 4 vCPUs (AMD EPYC)"}, {"method": "rev-vdW-DF2", "program": "VASP 6.6.1", "values": {"formation energy": -0.591}, "notes_on_the_results": {"notes": ["Its formation energy is from bcc Li (space group Im-3m), fcc Pd (space group Fm-3m, ferromagnetic in rev-vdW-DF2, unlike the real metal) and Ge (space group Fd-3m)."]}}, {"method": "revPBE+D3", "program": "our DFT code", "values": {"formation energy": -0.72}, "vCPU_hours": 0.033, "longest_run": "Our DFT code, revPBE+D3 relaxation (4 atoms, 16×16×16 k-mesh, 5 steps): 7 s on 4 vCPUs (AMD EPYC)"}, {"method": "rVV10", "program": "VASP 6.6.1", "values": {"formation energy": -0.55}, "notes_on_the_results": {"notes": ["Its formation energy is from bcc Li (space group Im-3m), fcc Pd (space group Fm-3m, ferromagnetic in rVV10, unlike the real metal) and Ge (space group Fd-3m)."]}}, {"method": "vdW-DF-cx", "program": "VASP 6.6.1", "values": {"formation energy": -0.596}}, {"method": "vdW-DF2", "program": "VASP 6.6.1", "values": {"formation energy": -0.494}, "notes_on_the_results": {"notes": ["Its formation energy is from bcc Li (space group Im-3m), fcc Pd (space group Fm-3m, ferromagnetic in vdW-DF2, unlike the real metal) and Ge (space group Fd-3m)."]}}, {"method": "vdW-DF3-opt2", "program": "VASP 6.6.1", "values": {"formation energy": -0.595}, "notes_on_the_results": {"notes": ["Its formation energy is from bcc Li (space group Im-3m), fcc Pd (space group Fm-3m, ferromagnetic in vdW-DF3-opt2, unlike the real metal) and Ge (space group Fd-3m)."]}}], "meta-GGAs": [{"method": "LAK", "program": "VASP 6.6.1", "values": {"formation energy": -0.5}, "notes_on_the_results": {"notes": ["Its formation energy is from bcc Li (space group Im-3m), fcc Pd (space group Fm-3m, ferromagnetic in LAK, unlike the real metal) and Ge (space group Fd-3m)."]}}, {"method": "MS2", "program": "VASP 6.6.1", "values": {"formation energy": -0.617}, "notes_on_the_results": {"notes": ["Its formation energy is from bcc Li (space group Im-3m), fcc Pd (space group Fm-3m, ferromagnetic in MS2, unlike the real metal) and Ge (space group Fd-3m)."]}}, {"method": "r²SCAN", "program": "our DFT code", "values": {"formation energy": -0.584, "cohesive energy": 4.0}, "vCPU_hours": 0.051, "longest_run": "Our DFT code, r²SCAN relaxation (4 atoms, 16×16×16 k-mesh, 5 steps): 11 s on 4 vCPUs (AMD EPYC)", "notes_on_the_results": {"notes": ["Its formation energy is from bcc Li (space group Im-3m), fcc Pd (space group Fm-3m, ferromagnetic in r²SCAN, unlike the real metal; the moments lower it by about 10 meV per atom) and Ge (space group Fd-3m)."]}}, {"method": "r²SCAN", "program": "VASP 6.6.1", "values": {"formation energy": -0.586, "cohesive energy": 3.99}, "notes_on_the_results": {"notes": ["Its formation energy is from bcc Li (space group Im-3m), fcc Pd (space group Fm-3m, ferromagnetic in r²SCAN, unlike the real metal; the moments lower it by about 10 meV per atom) and Ge (space group Fd-3m)."]}}, {"method": "r²SCAN+D3", "program": "our DFT code", "values": {"formation energy": -0.619}, "vCPU_hours": 0.046, "longest_run": "Our DFT code, r²SCAN+D3 relaxation (4 atoms, 16×16×16 k-mesh, 5 steps): 14 s on 4 vCPUs (Intel Xeon)", "notes_on_the_results": {"notes": ["Its formation energy is from bcc Li (space group Im-3m), fcc Pd (space group Fm-3m, ferromagnetic in r²SCAN+D3, unlike the real metal; the moments lower it by about 10 meV per atom) and Ge (space group Fd-3m)."]}}, {"method": "r²SCAN+D4", "program": "our DFT code", "values": {"formation energy": -0.59}, "vCPU_hours": 0.039, "longest_run": "Our DFT code, r²SCAN+D4 relaxation (4 atoms, 16×16×16 k-mesh, 5 steps): 12 s on 4 vCPUs (Intel Xeon)", "notes_on_the_results": {"notes": ["Its formation energy is from bcc Li (space group Im-3m), fcc Pd (space group Fm-3m, ferromagnetic in r²SCAN+D4, unlike the real metal; the moments lower it by about 10 meV per atom) and Ge (space group Fd-3m)."]}}, {"method": "r²SCAN+rVV10", "program": "our DFT code", "values": {"formation energy": -0.583, "cohesive energy": 4.23}, "vCPU_hours": 0.062, "longest_run": "Our DFT code, r²SCAN+rVV10 single point with band energies (4 atoms, 9×9×9 k-mesh, bands at 145 k-points): 8 s on 4 vCPUs (Intel Xeon)", "notes_on_the_results": {"notes": ["Its formation energy is from bcc Li (space group Im-3m), fcc Pd (space group Fm-3m, ferromagnetic in r²SCAN+rVV10, unlike the real metal; the moments lower it by about 10 meV per atom) and Ge (space group Fd-3m)."]}}, {"method": "SCAN", "program": "VASP 6.6.1", "values": {"formation energy": -0.651}, "notes_on_the_results": {"notes": ["Its formation energy is from bcc Li (space group Im-3m), fcc Pd (space group Fm-3m, ferromagnetic in SCAN, unlike the real metal) and Ge (space group Fd-3m)."]}}], "hybrid functionals": [{"method": "B3LYP", "program": "our DFT code", "values": {"formation energy": -0.643}, "vCPU_hours": 0.78, "longest_run": "Our DFT code, B3LYP single point (4 atoms, 432 k-points, spin-polarised): 58 s on 16 vCPUs (Intel Xeon)", "notes_on_the_results": {"notes": ["Its formation energy is from bcc Li (space group Im-3m), fcc Pd (space group Fm-3m, ferromagnetic in the lowest state that our search found in B3LYP, unlike the real metal) and Ge (space group Fd-3m)."]}}, {"method": "HSE06", "program": "our DFT code", "values": {"formation energy": -0.705}, "vCPU_hours": 0.74, "longest_run": "Our DFT code, HSE06 relaxation (4 atoms, 432 k-points, 3 steps): 65 s on 16 vCPUs (AMD EPYC)", "notes_on_the_results": {"notes": ["Its formation energy is from bcc Li (space group Im-3m), fcc Pd (space group Fm-3m, ferromagnetic in the lowest state that our search found in HSE06, unlike the real metal; the moments lower it by about 50 meV per atom) and Ge (space group Fd-3m)."]}}, {"method": "HSE06+D3", "program": "our DFT code", "values": {"formation energy": -0.8}, "vCPU_hours": 0.7, "longest_run": "Our DFT code, HSE06+D3 relaxation (4 atoms, 432 k-points, 5 steps): 66 s on 16 vCPUs (AMD EPYC)", "notes_on_the_results": {"notes": ["Its formation energy is from bcc Li (space group Im-3m), fcc Pd (space group Fm-3m, ferromagnetic in the lowest state that our search found in HSE06+D3, unlike the real metal; the moments lower it by about 50 meV per atom) and Ge (space group Fd-3m)."]}}, {"method": "HSEsol", "program": "our DFT code", "values": {"formation energy": -0.723}, "vCPU_hours": 1.0, "longest_run": "Our DFT code, HSEsol relaxation (4 atoms, 432 k-points, 6 steps): 1.8 min on 16 vCPUs (AMD EPYC)", "notes_on_the_results": {"notes": ["Its formation energy is from bcc Li (space group Im-3m), fcc Pd (space group Fm-3m, ferromagnetic in the lowest state that our search found in HSEsol, unlike the real metal) and Ge (space group Fd-3m)."]}}, {"method": "PBE0", "program": "our DFT code", "values": {"formation energy": -0.711}, "vCPU_hours": 1.5, "longest_run": "Our DFT code, PBE0 single point (4 atoms, 432 k-points, spin-polarised): 2.4 min on 16 vCPUs (Intel Xeon)", "notes_on_the_results": {"notes": ["Its formation energy is from bcc Li (space group Im-3m), fcc Pd (space group Fm-3m, ferromagnetic in the lowest state that our search found in PBE0, unlike the real metal) and Ge (space group Fd-3m)."]}}, {"method": "r²SCAN0", "program": "our DFT code", "values": {"formation energy": -0.698}, "vCPU_hours": 1.2, "longest_run": "Our DFT code, r²SCAN0 relaxation (4 atoms, 432 k-points, 4 steps): 83 s on 16 vCPUs (Intel Xeon)", "notes_on_the_results": {"notes": ["Its formation energy is from bcc Li (space group Im-3m), fcc Pd (space group Fm-3m, ferromagnetic in the lowest state that our search found in r²SCAN0, unlike the real metal) and Ge (space group Fd-3m)."]}}, {"method": "r²SCANh", "program": "our DFT code", "values": {"formation energy": -0.632}, "vCPU_hours": 0.89, "longest_run": "Our DFT code, r²SCANh relaxation (4 atoms, 432 k-points, 4 steps): 1.9 min on 16 vCPUs (AMD EPYC)", "notes_on_the_results": {"notes": ["Its formation energy is from bcc Li (space group Im-3m), fcc Pd (space group Fm-3m, ferromagnetic in the lowest state that our search found in r²SCANh, unlike the real metal) and Ge (space group Fd-3m)."]}}]}, "without_a_value": [{"methods": ["revTPSS in VASP"], "why": "Our set-up doesn't run it."}, {"methods": ["OFR2 in VASP"], "why": "Our set-up doesn't run it."}]}